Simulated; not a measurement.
{"formula": "Gd2YMg3Rh2Cu", "space_group": "Amm2", "property": "Bader charges", "method": {"name": "r²SCAN, with Bader's analysis of the density", "program": "our DFT code", "known_error": "In our tests on over 100 crystals, our DFT code's and VASP's mean charges of an element differed by 0.01 e in the median, and by about 0.3 e at most, in perchlorates, where our DFT code's match a calculation with all the electrons."}, "notes": ["A Bader charge is not an oxidation state: in a salt it's usually smaller, and in an alloy it also counts how the atoms share the space.", "Our own script averages the atoms' charges, and gives any maximum of the density on a bond between two like atoms of a non-metal or metalloid to those atoms.", "Electrons between the atoms, as in an electride, count as an atom's unless the density has a maximum there.", "The remaining notes are on the crystal's structure and ground state.", "r²SCAN can choose the wrong magnetic order in a metal."], "structure": {"cell": {"a": 3.97, "b": 12.848, "c": 7.376}, "sites": [["Gd", "4d", 0, 0.2088, 0], ["Y", "2a", 0, 0, 0.3729], ["Mg", "2b", 0.5, 0, 0.0349], ["Mg", "4e", 0.5, 0.1208, 0.6677], ["Rh", "4e", 0.5, 0.1673, 0.2899], ["Cu", "2a", 0, 0, 0.7896]], "relaxed_in": "r²SCAN", "starting_structure": "a calculated one from the Open Quantum Materials Database"}, "values": {"mean_charges_e": {"Gd": 1.32, "Y": 1.54, "Mg": 1.32, "Rh": -2.63, "Cu": -2.89}, "mean_basin_volumes_Å3": {"Gd": 19.6, "Y": 17.0, "Mg": 8.1, "Rh": 35.3, "Cu": 37.1}}, "ground_state": {"method": "r²SCAN", "program": "our DFT code", "energy_above_hull_meV_per_atom": 5, "magnetic_order": "ferromagnetic"}, "run_times": {"this_property": ["Our DFT code, r²SCAN single point with Bader charges (9 atoms, 512 k-points, spin-polarised): 77 s on 16 vCPUs (Intel Xeon)."]}}